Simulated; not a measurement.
{"formula": "Co2TeSe3", "space_group": "C2/m", "property": "plasma frequency and Fermi velocity", "method": {"name": "r²SCAN+rVV10", "program": "The DFT code and BoltzTraP2 26.3.1", "known_error": "In our tests on 28 metals, its plasma frequencies missed the measured ones by 13% in the median and were mostly too high, most of all in the magnets Fe and FeSn, at 1.7 and 2.6 times the measured."}, "notes": ["BoltzTraP2 interpolated the bands from 2029 irreducible k-points. The sums over the Fermi surface are at 300 K, without spin–orbit coupling. The plasma frequency is Drude's, unscreened. All electrons are taken to have one mean free path λ, which isn't calculated. Correlations that make electrons heavier are left out."], "values": {"plasma_frequency_eV": 3.39, "rms_fermi_velocity_1e5_m_per_s": 4.24, "resistivity_times_mean_free_path_1e-16_ohm_m2": 19.4, "lowest_plasma_frequency_eV": 2.33, "highest_plasma_frequency_eV": 4.32, "resistivity_times_mean_free_path_along_best_axis_1e-16_ohm_m2": 11.6, "resistivity_times_mean_free_path_along_worst_axis_1e-16_ohm_m2": 41.6}, "structure": {"cell": {"a": 12.174, "b": 3.525, "c": 12.194, "beta": 119.51}, "sites": [["Co", "4i", 0.2438, 0, 0.1188], ["Co", "4i", 0.2486, 0, 0.614], ["Te", "4i", 0.1152, 0, 0.2286], ["Se", "4i", 0.1451, 0, 0.7384], ["Se", "4i", 0.3686, 0, 0.0201], ["Se", "4i", 0.3722, 0, 0.516]], "relaxed_in": "r²SCAN+rVV10", "starting_structure": "a calculated one from the Alexandria database"}, "ground_state": {"method": "r²SCAN+rVV10", "program": "dft", "energy_above_hull_meV_per_atom": 51, "magnetic_order": "none"}, "notes_on_the_results": {"notes": ["The plasma frequency is 4.32 eV along b, 3.22 at 10° from c and 2.33 at 10° from the normal to the bc plane, with a root mean square of 3.39. On their own k-mesh, these sums have 0.46 states per eV and atom at the Fermi level.", "The resistivity times λ is 11.6 × 10⁻¹⁶ Ω m² along b, 22.3 at 9° from c and 41.6 at 9° from the normal to the bc plane, with a harmonic mean of 19.4."]}, "run_times": {"this_property": ["r²SCAN+rVV10 single point with band energies, 8 runs (12 atoms, 240 k-points): from 18 s (bands at 125 k-points) to 46 s (bands at 1,015 k-points) on 16 vCPUs (AMD EPYC), summing to 4.4 min.", "BoltzTraP2, band interpolation and Boltzmann transport, 4 runs (12 atoms, 8 bands): from 4 s (125 irreducible k-points) to 23 s (2,029 irreducible k-points) on 4 vCPUs (AMD EPYC), summing to 37 s.", "Together these used 73 vCPU-minutes."]}}